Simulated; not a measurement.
{"formula": "CoSn2O5", "space_group": "Cmcm", "property": "Bader charges", "method": {"name": "r²SCAN+U (U = 2.3 eV on Co), with Bader's analysis of the density", "program": "our DFT code", "known_error": "In our tests on over 100 crystals, our DFT code's and VASP's mean charges of an element differed by 0.01 e in the median, and by about 0.3 e at most, in perchlorates, where our DFT code's match a calculation with all the electrons."}, "notes": ["A Bader charge is not an oxidation state: in a salt it's usually smaller, and in an alloy it also counts how the atoms share the space.", "Our own script averages the atoms' charges, and gives any maximum of the density on a bond between two like atoms of a non-metal or metalloid to those atoms.", "The values leave out spin–orbit coupling.", "The remaining notes are on the crystal's structure and ground state.", "In our tests on oxides, the gap in r²SCAN with a U missed measured ones by 0.5 eV on average, and was about as often too wide as too narrow.", "r²SCAN+U can choose the wrong magnetic order, or give one to a crystal that really has none."], "structure": {"cell": {"a": 3.937, "b": 10.351, "c": 10.255}, "sites": [["Co", "4c", 0, 0.1862, 0.25], ["Sn", "8f", 0, 0.1363, 0.5668], ["O", "4c", 0, 0.777, 0.25], ["O", "8f", 0, 0.0515, 0.1137], ["O", "8f", 0, 0.3059, 0.0628]], "relaxed_in": "r²SCAN+U (U = 2.3 eV on Co)", "starting_structure": "a calculated one from the Open Quantum Materials Database"}, "values": {"mean_charges_e": {"Co": 1.42, "Sn": 2.57, "O": -1.31}, "mean_basin_volumes_Å3": {"Co": 10.3, "Sn": 10.5, "O": 14.5}}, "ground_state": {"method": "r²SCAN+U", "program": "our DFT code", "energy_above_hull_meV_per_atom": 49, "magnetic_order": "antiferromagnetic"}, "run_times": {"this_property": ["Our DFT code, r²SCAN+U single point with Bader charges (32 atoms, 96 k-points, spin-polarised): 89 s on 16 vCPUs (AMD EPYC)."]}}